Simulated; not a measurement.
{"formula": "AgFeF4", "space_group": "Pmna", "property": "infrared spectrum", "method": {"name": "r²SCAN+U (U = 2.5 eV on Fe), from the harmonic vibrations at Γ and the Born charges, with those charges from Berry phases, and with the electronic permittivity in HSE06", "program": "dft", "known_error": "In our tests of r²SCAN on 200 measured infrared and Raman lines of 41 crystals, half of the frequencies were within 1.6% and nine in ten within 7%, soft ones worst, but no intensity was compared with a measurement; none of those tests was on a magnet."}, "notes": ["In our tests HSE06's electronic permittivity was 5% below the measured one in MnO, and 7 to 25% below PBEsol+U's in four oxides.", "By symmetry, the optical modes are 3Ag + 3B1g + 2B2g + 4B3g, seen in Raman spectra alone; 7B1u + 6B2u + 4B3u, seen in infrared spectra alone; and 4Au, seen in neither.", "Only a few kinds of bond are examined in naming a mode's motion, so it may also stretch others.", "The lines are at their harmonic, transverse frequencies, and a negative one is imaginary. Stability away from Γ wasn't calculated. Intensities are areas, averaged over directions and for a mole of the formula as it's written. A relative one has the largest as 100, and is null where symmetry forbids the line. Brackets give the direction of the field that is absorbed. Only the main shares of the kinetic energy are given.", "The remaining notes are on the crystal's structure and ground state.", "In our tests on five chlorides and bromides, the gap in r²SCAN with a U was up to 1.5 eV too narrow. We have tested no fluoride, whose gap may be several eV too narrow.", "r²SCAN+U can choose the wrong magnetic order, or give one to a crystal that really has none."], "caution": "Some of these results are doubtful; see the notes after them.", "values": {"infrared_active_lines": 17, "strongest_line_cm-1": null, "as_calculated_for_the_unstable_structure": {"strongest_line_cm-1": 553, "its_intensity_km_per_mol": 462, "total_intensity_km_per_mol": 1962, "highest_polar_longitudinal_frequency_cm-1": 648, "lines": [{"frequency_cm-1": -62, "symmetry": "B1g", "relative_intensity": null, "raman_active": true, "kinetic_energy": "F 100%"}, {"frequency_cm-1": -51, "symmetry": "B3u (∥ a)", "relative_intensity": 11, "raman_active": false, "kinetic_energy": "Ag 51%, F 39%"}, {"frequency_cm-1": 9, "symmetry": "Au", "relative_intensity": null, "raman_active": false, "kinetic_energy": "Ag 99%"}, {"frequency_cm-1": 33, "symmetry": "B1u (∥ c)", "relative_intensity": 1, "raman_active": false, "kinetic_energy": "Ag 90%"}, {"frequency_cm-1": 44, "symmetry": "B2u (∥ b)", "relative_intensity": 5, "raman_active": false, "kinetic_energy": "Ag 75%, F 18%"}, {"frequency_cm-1": 99, "symmetry": "B2u (∥ b)", "relative_intensity": 7, "raman_active": false, "kinetic_energy": "Ag 51%, F 45%"}, {"frequency_cm-1": 99, "symmetry": "B3u (∥ a)", "relative_intensity": 5, "raman_active": false, "kinetic_energy": "F 85%"}, {"frequency_cm-1": 117, "symmetry": "B1u (∥ c)", "relative_intensity": 2, "raman_active": false, "kinetic_energy": "F 51%, Fe 37%"}, {"frequency_cm-1": 123, "symmetry": "B1u (∥ c)", "relative_intensity": 1, "raman_active": false, "kinetic_energy": "F 46%, Ag 29%, Fe 25%"}, {"frequency_cm-1": 124, "symmetry": "B1g", "relative_intensity": null, "raman_active": true, "kinetic_energy": "F 100%"}, {"frequency_cm-1": 129, "symmetry": "B2g", "relative_intensity": null, "raman_active": true, "kinetic_energy": "F 100%"}, {"frequency_cm-1": 169, "symmetry": "Au", "relative_intensity": null, "raman_active": false, "kinetic_energy": "F 86%"}, {"frequency_cm-1": 172, "symmetry": "Ag", "relative_intensity": null, "raman_active": true, "kinetic_energy": "F 100%"}, {"frequency_cm-1": 178, "symmetry": "B3u (∥ a)", "relative_intensity": 39, "raman_active": false, "kinetic_energy": "F 57%, Fe 42%"}, {"frequency_cm-1": 204, "symmetry": "B1u (∥ c)", "relative_intensity": 39, "raman_active": false, "kinetic_energy": "F 67%, Fe 33%"}, {"frequency_cm-1": 209, "symmetry": "B3g", "relative_intensity": null, "raman_active": true, "kinetic_energy": "F 100%"}, {"frequency_cm-1": 224, "symmetry": "Au", "relative_intensity": null, "raman_active": false, "kinetic_energy": "F 98%"}, {"frequency_cm-1": 230, "symmetry": "B2u (∥ b)", "relative_intensity": 1, "raman_active": false, "kinetic_energy": "F 84%"}, {"frequency_cm-1": 265, "symmetry": "B2g", "relative_intensity": null, "raman_active": true, "kinetic_energy": "F 100%"}, {"frequency_cm-1": 270, "symmetry": "B3g", "relative_intensity": null, "raman_active": true, "kinetic_energy": "F 100%"}, {"frequency_cm-1": 282, "symmetry": "B1u (∥ c)", "relative_intensity": 10, "raman_active": false, "kinetic_energy": "Fe 39%, F 38%, Ag 22%"}, {"frequency_cm-1": 284, "symmetry": "Ag", "relative_intensity": null, "raman_active": true, "kinetic_energy": "F 100%"}, {"frequency_cm-1": 295, "symmetry": "B2u (∥ b)", "relative_intensity": 0, "raman_active": false, "kinetic_energy": "Fe 55%, F 24%, Ag 21%"}, {"frequency_cm-1": 349, "symmetry": "Au", "relative_intensity": null, "raman_active": false, "kinetic_energy": "Fe 84%, F 16%", "motion": "stretches Fe–F"}, {"frequency_cm-1": 380, "symmetry": "B2u (∥ b)", "relative_intensity": 25, "raman_active": false, "kinetic_energy": "Fe 71%, F 27%", "motion": "stretches Fe–F"}, {"frequency_cm-1": 412, "symmetry": "B1g", "relative_intensity": null, "raman_active": true, "kinetic_energy": "F 100%", "motion": "stretches Fe–F"}, {"frequency_cm-1": 426, "symmetry": "B3g", "relative_intensity": null, "raman_active": true, "kinetic_energy": "F 100%", "motion": "stretches Fe–F"}, {"frequency_cm-1": 454, "symmetry": "B3u (∥ a)", "relative_intensity": 75, "raman_active": false, "kinetic_energy": "F 87%", "motion": "stretches Fe–F"}, {"frequency_cm-1": 484, "symmetry": "B1u (∥ c)", "relative_intensity": 86, "raman_active": false, "kinetic_energy": "F 86%", "motion": "stretches Fe–F"}, {"frequency_cm-1": 515, "symmetry": "Ag", "relative_intensity": null, "raman_active": true, "kinetic_energy": "F 100%", "motion": "stretches Fe–F"}, {"frequency_cm-1": 538, "symmetry": "B1u (∥ c)", "relative_intensity": 17, "raman_active": false, "kinetic_energy": "F 74%, Fe 25%", "motion": "stretches Fe–F"}, {"frequency_cm-1": 553, "symmetry": "B2u (∥ b)", "relative_intensity": 100, "raman_active": false, "kinetic_energy": "F 69%, Fe 30%", "motion": "stretches Fe–F"}, {"frequency_cm-1": 591, "symmetry": "B3g", "relative_intensity": null, "raman_active": true, "kinetic_energy": "F 100%", "motion": "stretches Fe–F"}]}}, "structure": {"cell": {"a": 5.394, "b": 5.821, "c": 5.167}, "sites": [["Ag", "2a", 0, 0, 0], ["Fe", "2c", 0.5, 0.5, 0], ["F", "4g", 0.25, 0.3941, 0.25], ["F", "4h", 0, 0.2029, 0.6435]], "relaxed_in": "r²SCAN+U (U = 2.5 eV on Fe)", "starting_structure": "a calculated one from the Open Quantum Materials Database"}, "ground_state": {"method": "r²SCAN+U", "program": "dft", "energy_above_hull_meV_per_atom": 28, "magnetic_order": "antiferromagnetic"}, "notes_on_the_results": {"notes": ["The second strongest line, at 484 cm⁻¹, is 86% as strong as the strongest, so a small error could make them change places. No line or strength counts as a value, since the structure is unstable.", "The Born charges, as means over directions and each element's atoms, are 1.30 for Ag, 3.70 for Fe and −1.25 for F. A line's dipole needn't follow from the mean Born charges, since their principal values run from −2.23 to −0.76 for F.", "An imaginary frequency means that in r²SCAN+U the crystal would distort along that vibration. Moving the atoms along the vibration at 62i cm⁻¹ would lower the space group to P2_1/c."]}, "run_times": {"this_property": ["r²SCAN+U finite-difference Γ-point phonons with their ground state (12 atoms, 96 k-points, spin-polarised): 4.8 min on 16 vCPUs (Intel Xeon).", "r²SCAN+U single point with Berry-phase polarisation, 12 runs (12 atoms, 180 k-points, spin-polarised): 8 to 44 s each on 16 vCPUs, summing to 5.5 min.", "HSE06 single point (12 atoms, 36 k-points, spin-polarised): 28 s on 16 vCPUs (Intel Xeon).", "HSE06 DFPT permittivity and Born charges with their ground state (12 atoms, 36 k-points, further k-points of its own for the field's response, spin-polarised): 6.6 min on 16 vCPUs (Intel Xeon).", "Together these used 4.6 vCPU-hours."]}}